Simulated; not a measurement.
{"material": "amorphous Ba₀.₉Ti₀.₁O₁.₁ on GaN", "family": "amorphous insulators on GaN and silicon carbide", "design": {"channel": "GaN", "host": "Ba", "guest": "Ti", "share": 0.1, "nitrogen": 0}, "what": "one periodic stack of amorphous Ba₀.₉Ti₀.₁O₁.₁ and GaN(0001), with two interfaces", "formula": "Ba41Ga120Ti5H18N120O60", "method": "Quenched from the melt with the learned potential PET-MAD, and partly relaxed in r²SCAN with the channel's inner planes held. The barriers use this stack's line-up, HSE06 edges for the channel, and dielectric-dependent PBE0 edges for the vibrating glass. The channel is two mirrored halves, whose backs are capped with hydrogen and face each other across a gap.", "check_against_measurements": {"summary": "Barriers for holes were compared with 18 photoemission values from three groups, mostly of simple oxides on GaN. A change of insulator within one group's values was 0.63 eV off, against 1.03 eV for predicting no change, but among the metal oxides alone it was hardly better than predicting no change. Barriers for electrons failed the same check (1.6 eV off, no better than no change), and oxynitrides, the interface's own dipole and the other properties are unchecked.", "properties": {"barrier for holes": {"bar": "missed, with an error in a change of 0.63 eV, where 0.5 was allowed and predicting no change gives 1.03", "least_change_taken_as_resolved": "0.65 eV"}}, "failed": {"barrier for electrons": "an error in a change of 1.63 eV, against a bar of 0.50 and 1.60 for predicting no change"}}, "known_limit": "Against 12 measured cases on GaN and SiC, ten of this method's conduction edges were within about 0.8 eV, as often high as low. MgO's was about 3 eV too low, and that of an oxide of Al and Ti 1.5 eV too high. So a change in the barrier for electrons between insulators was no better than predicting none.", "caveats": ["By our own rule, a cell is partly crystallised if its cations' strongest Bragg peak is over half a perfect crystal's. Glassy ones have 0.15 to 0.4 of it, and some lie between.", "The hybrid's gaps of these glasses can miss those of real films by about 2 eV either way. Silica's is 9.9 eV against a measured 8.9 (Afanas'ev and Stesmans, 2000), and MgO's barriers on GaN are 2.3 eV for holes and 0.1 for electrons, against a measured 1.2 and 2.8 (Supardan and colleagues, 2019)."], "quench_ps": 13.8, "partly_crystallised": false, "strongest_bragg_peak_of_the_cations": 0.235, "barriers_ev": {"electrons": 0.767, "holes": 0.243}, "r2scan_gap_at_one_k_point_ev": 1.888, "largest_force_left_ev_angstrom": 0.102, "structure_from_learned_potential": {"lattice_angstrom": [[9.567, 5.524, 0.0], [-9.567, 5.524, 0.0], [0.0, 0.0, 54.295]], "sites_fractional": [["Ga", 0.0033, 0.5041, 0.5192], ["Ga", 0.1631, 0.8319, 0.5183], ["Ga", 0.9992, 0.9992, 0.5062], ["Ga", 0.1596, 0.3286, 0.5191], ["Ga", 0.353, 0.6671, 0.5179], ["Ga", 0.3342, 0.1608, 0.5189], ["Ga", 0.4936, 0.4925, 0.5068], ["Ga", 0.6804, 0.8248, 0.5155], ["Ga", 0.5, 0.9963, 0.5188], ["Ga", 0.6697, 0.3447, 0.5203], ["Ga", 0.8281, 0.6805, 0.515], ["Ga", 0.828, 0.1605, 0.5189], ["N", 0.1777, 0.6685, 0.5071], ["N", 0.3319, 0.9959, 0.5057], ["N", 0.1692, 0.1669, 0.505], ["N", 0.3251, 0.4913, 0.504], ["N", 0.5146, 0.8362, 0.5054], ["N", 0.4977, 0.3267, 0.5048], ["N", 0.6584, 0.657, 0.501], ["N", 0.832, 0.9994, 0.5032], ["N", 0.6657, 0.1722, 0.5072], ["N", 0.8368, 0.5111, 0.5066], ["N", 0.0006, 0.8324, 0.5027], ["N", 0.9951, 0.3313, 0.5064], ["Ga", 0.168, 0.6666, 0.4704], ["Ga", 0.3331, 0.9988, 0.4699], ["Ga", 0.1713, 0.171, 0.4684], ["Ga", 0.329, 0.4996, 0.4679], ["Ga", 0.5013, 0.8342, 0.4695], ["Ga", 0.5005, 0.3288, 0.4683], ["Ga", 0.6677, 0.6677, 0.4661], ["Ga", 0.83, 0.0008, 0.4674], ["Ga", 0.6662, 0.1674, 0.4705], ["Ga", 0.8338, 0.5003, 0.47], ["Ga", 0.001, 0.8304, 0.4671], ["Ga", 0.9987, 0.333, 0.4702], ["N", 0.0, 0.5, 0.4571], ["N", 0.1667, 0.8333, 0.4571], ["N", 0.0, 0.0, 0.4571], ["N", 0.1667, 0.3333, 0.4571], ["N", 0.3333, 0.6667, 0.4571], ["N", 0.3333, 0.1667, 0.4571], ["N", 0.5, 0.5, 0.4571], ["N", 0.6667, 0.8333, 0.4571], ["N", 0.5, 0.0, 0.4571], ["N", 0.6667, 0.3333, 0.4571], ["N", 0.8333, 0.6667, 0.4571], ["N", 0.8333, 0.1667, 0.4571], ["Ga", 0.0, 0.5, 0.4211], ["Ga", 0.1667, 0.8333, 0.4211], ["Ga", 0.0, 0.0, 0.4211], ["Ga", 0.1667, 0.3333, 0.4211], ["Ga", 0.3333, 0.6667, 0.4211], ["Ga", 0.3333, 0.1667, 0.4211], ["Ga", 0.5, 0.5, 0.4211], ["Ga", 0.6667, 0.8333, 0.4211], ["Ga", 0.5, 0.0, 0.4211], ["Ga", 0.6667, 0.3333, 0.4211], ["Ga", 0.8333, 0.6667, 0.4211], ["Ga", 0.8333, 0.1667, 0.4211], ["N", 0.1667, 0.6667, 0.4093], ["N", 0.3333, 1.0, 0.4093], ["N", 0.1667, 0.1667, 0.4093], ["N", 0.3333, 0.5, 0.4093], ["N", 0.5, 0.8333, 0.4093], ["N", 0.5, 0.3333, 0.4093], ["N", 0.6667, 0.6667, 0.4093], ["N", 0.8333, 1.0, 0.4093], ["N", 0.6667, 0.1667, 0.4093], ["N", 0.8333, 0.5, 0.4093], ["N", 0.0, 0.8333, 0.4093], ["N", 1.0, 0.3333, 0.4093], ["Ga", 0.1667, 0.6667, 0.3733], ["Ga", 0.3333, 1.0, 0.3733], ["Ga", 0.1667, 0.1667, 0.3733], ["Ga", 0.3333, 0.5, 0.3733], ["Ga", 0.5, 0.8333, 0.3733], ["Ga", 0.5, 0.3333, 0.3733], ["Ga", 0.6667, 0.6667, 0.3733], ["Ga", 0.8333, 1.0, 0.3733], ["Ga", 0.6667, 0.1667, 0.3733], ["Ga", 0.8333, 0.5, 0.3733], ["Ga", 0.0, 0.8333, 0.3733], ["Ga", 1.0, 0.3333, 0.3733], ["N", 0.0, 0.5, 0.3615], ["N", 0.1667, 0.8333, 0.3615], ["N", 0.0, 0.0, 0.3615], ["N", 0.1667, 0.3333, 0.3615], ["N", 0.3333, 0.6667, 0.3615], ["N", 0.3333, 0.1667, 0.3615], ["N", 0.5, 0.5, 0.3615], ["N", 0.6667, 0.8333, 0.3615], ["N", 0.5, 0.0, 0.3615], ["N", 0.6667, 0.3333, 0.3615], ["N", 0.8333, 0.6667, 0.3615], ["N", 0.8333, 0.1667, 0.3615], ["Ga", 0.0, 0.5, 0.3254], ["Ga", 0.1667, 0.8333, 0.3254], ["Ga", 0.0, 0.0, 0.3254], ["Ga", 0.1667, 0.3333, 0.3254], ["Ga", 0.3333, 0.6667, 0.3254], ["Ga", 0.3333, 0.1667, 0.3254], ["Ga", 0.5, 0.5, 0.3254], ["Ga", 0.6667, 0.8333, 0.3254], ["Ga", 0.5, 0.0, 0.3254], ["Ga", 0.6667, 0.3333, 0.3254], ["Ga", 0.8333, 0.6667, 0.3254], ["Ga", 0.8333, 0.1667, 0.3254], ["N", 0.1667, 0.6667, 0.3136], ["N", 0.3333, 1.0, 0.3136], ["N", 0.1667, 0.1667, 0.3136], ["N", 0.3333, 0.5, 0.3136], ["N", 0.5, 0.8333, 0.3136], ["N", 0.5, 0.3333, 0.3136], ["N", 0.6667, 0.6667, 0.3136], ["N", 0.8333, 1.0, 0.3136], ["N", 0.6667, 0.1667, 0.3136], ["N", 0.8333, 0.5, 0.3136], ["N", 0.0, 0.8333, 0.3136], ["N", 1.0, 0.3333, 0.3136], ["H", 0.3333, 1.0, 0.2949], ["H", 0.1667, 0.1667, 0.2949], ["H", 0.3333, 0.5, 0.2949], ["H", 0.5, 0.8333, 0.2949], ["H", 0.6667, 0.6667, 0.2949], ["H", 0.6667, 0.1667, 0.2949], ["H", 0.8333, 0.5, 0.2949], ["H", 0.0, 0.8333, 0.2949], ["H", 1.0, 0.3333, 0.2949], ["Ga", 0.9937, 0.4866, 0.9974], ["Ga", 0.1583, 0.8286, 0.9968], ["Ga", 0.9973, 0.9984, 0.9984], ["Ga", 0.192, 0.3337, 0.001], ["Ga", 0.3349, 0.67, 0.9982], ["Ga", 0.3322, 0.1791, 0.0042], ["Ga", 0.5015, 0.4858, 0.9991], ["Ga", 0.6634, 0.8287, 0.9975], ["Ga", 0.5047, 0.0278, 0.0007], ["Ga", 0.658, 0.3305, 0.9982], ["Ga", 0.8068, 0.6385, 0.0007], ["Ga", 0.8394, 0.1667, 0.007], ["N", 0.161, 0.6621, 0.0095], ["N", 0.3251, 0.0015, 0.0108], ["N", 0.158, 0.1573, 0.014], ["N", 0.3426, 0.509, 0.0121], ["N", 0.5016, 0.8478, 0.0091], ["N", 0.5026, 0.329, 0.0145], ["N", 0.6573, 0.6648, 0.0122], ["N", 0.83, 0.9943, 0.0114], ["N", 0.6783, 0.1758, 0.0136], ["N", 0.8335, 0.4892, 0.012], ["N", 0.9854, 0.8212, 0.0089], ["N", 0.0141, 0.3311, 0.0105], ["Ga", 0.166, 0.6662, 0.0463], ["Ga", 0.3312, 0.9988, 0.0476], ["Ga", 0.1647, 0.1652, 0.0491], ["Ga", 0.3357, 0.5024, 0.0477], ["Ga", 0.5005, 0.835, 0.0464], ["Ga", 0.5016, 0.3342, 0.0493], ["Ga", 0.6652, 0.6665, 0.0478], ["Ga", 0.8327, 0.9965, 0.0481], ["Ga", 0.6666, 0.1682, 0.0491], ["Ga", 0.8337, 0.4983, 0.0476], ["Ga", 0.9981, 0.8313, 0.0464], ["Ga", 0.0042, 0.3361, 0.048], ["N", 0.0, 0.5, 0.0596], ["N", 0.1667, 0.8333, 0.0596], ["N", 0.0, 0.0, 0.0596], ["N", 0.1667, 0.3333, 0.0596], ["N", 0.3333, 0.6667, 0.0596], ["N", 0.3333, 0.1667, 0.0596], ["N", 0.5, 0.5, 0.0596], ["N", 0.6667, 0.8333, 0.0596], ["N", 0.5, 0.0, 0.0596], ["N", 0.6667, 0.3333, 0.0596], ["N", 0.8333, 0.6667, 0.0596], ["N", 0.8333, 0.1667, 0.0596], ["Ga", 0.0, 0.5, 0.0957], ["Ga", 0.1667, 0.8333, 0.0957], ["Ga", 0.0, 0.0, 0.0957], ["Ga", 0.1667, 0.3333, 0.0957], ["Ga", 0.3333, 0.6667, 0.0957], ["Ga", 0.3333, 0.1667, 0.0957], ["Ga", 0.5, 0.5, 0.0957], ["Ga", 0.6667, 0.8333, 0.0957], ["Ga", 0.5, 0.0, 0.0957], ["Ga", 0.6667, 0.3333, 0.0957], ["Ga", 0.8333, 0.6667, 0.0957], ["Ga", 0.8333, 0.1667, 0.0957], ["N", 0.1667, 0.6667, 0.1075], ["N", 0.3333, 1.0, 0.1075], ["N", 0.1667, 0.1667, 0.1075], ["N", 0.3333, 0.5, 0.1075], ["N", 0.5, 0.8333, 0.1075], ["N", 0.5, 0.3333, 0.1075], ["N", 0.6667, 0.6667, 0.1075], ["N", 0.8333, 1.0, 0.1075], ["N", 0.6667, 0.1667, 0.1075], ["N", 0.8333, 0.5, 0.1075], ["N", 0.0, 0.8333, 0.1075], ["N", 1.0, 0.3333, 0.1075], ["Ga", 0.1667, 0.6667, 0.1435], ["Ga", 0.3333, 1.0, 0.1435], ["Ga", 0.1667, 0.1667, 0.1435], ["Ga", 0.3333, 0.5, 0.1435], ["Ga", 0.5, 0.8333, 0.1435], ["Ga", 0.5, 0.3333, 0.1435], ["Ga", 0.6667, 0.6667, 0.1435], ["Ga", 0.8333, 1.0, 0.1435], ["Ga", 0.6667, 0.1667, 0.1435], ["Ga", 0.8333, 0.5, 0.1435], ["Ga", 0.0, 0.8333, 0.1435], ["Ga", 1.0, 0.3333, 0.1435], ["N", 0.0, 0.5, 0.1553], ["N", 0.1667, 0.8333, 0.1553], ["N", 0.0, 0.0, 0.1553], ["N", 0.1667, 0.3333, 0.1553], ["N", 0.3333, 0.6667, 0.1553], ["N", 0.3333, 0.1667, 0.1553], ["N", 0.5, 0.5, 0.1553], ["N", 0.6667, 0.8333, 0.1553], ["N", 0.5, 0.0, 0.1553], ["N", 0.6667, 0.3333, 0.1553], ["N", 0.8333, 0.6667, 0.1553], ["N", 0.8333, 0.1667, 0.1553], ["Ga", 0.0, 0.5, 0.1913], ["Ga", 0.1667, 0.8333, 0.1913], ["Ga", 0.0, 0.0, 0.1913], ["Ga", 0.1667, 0.3333, 0.1913], ["Ga", 0.3333, 0.6667, 0.1913], ["Ga", 0.3333, 0.1667, 0.1913], ["Ga", 0.5, 0.5, 0.1913], ["Ga", 0.6667, 0.8333, 0.1913], ["Ga", 0.5, 0.0, 0.1913], ["Ga", 0.6667, 0.3333, 0.1913], ["Ga", 0.8333, 0.6667, 0.1913], ["Ga", 0.8333, 0.1667, 0.1913], ["N", 0.1667, 0.6667, 0.2031], ["N", 0.3333, 1.0, 0.2031], ["N", 0.1667, 0.1667, 0.2031], ["N", 0.3333, 0.5, 0.2031], ["N", 0.5, 0.8333, 0.2031], ["N", 0.5, 0.3333, 0.2031], ["N", 0.6667, 0.6667, 0.2031], ["N", 0.8333, 1.0, 0.2031], ["N", 0.6667, 0.1667, 0.2031], ["N", 0.8333, 0.5, 0.2031], ["N", 0.0, 0.8333, 0.2031], ["N", 1.0, 0.3333, 0.2031], ["H", 0.3333, 1.0, 0.2219], ["H", 0.1667, 0.1667, 0.2219], ["H", 0.3333, 0.5, 0.2219], ["H", 0.5, 0.8333, 0.2219], ["H", 0.6667, 0.6667, 0.2219], ["H", 0.6667, 0.1667, 0.2219], ["H", 0.8333, 0.5, 0.2219], ["H", 0.0, 0.8333, 0.2219], ["H", 1.0, 0.3333, 0.2219], ["Ba", 0.2451, 0.5962, 0.8799], ["Ba", 0.5315, 0.9162, 0.9467], ["O", 0.6841, 0.655, 0.7236], ["Ba", 0.6718, 0.926, 0.8873], ["O", 0.2285, 0.3833, 0.6591], ["O", 0.9469, 0.4288, 0.9649], ["O", 0.6673, 0.4983, 0.976], ["Ba", 0.6132, 0.3557, 0.6416], ["O", 0.9996, 0.1176, 0.6054], ["O", 0.1592, 0.434, 0.7762], ["Ba", 0.3587, 0.0329, 0.6855], ["O", 0.5412, 0.9107, 0.7485], ["O", 0.0364, 0.1309, 0.7395], ["O", 0.7418, 0.1139, 0.921], ["O", 0.7864, 0.7915, 0.8955], ["O", 0.8136, 0.1065, 0.5509], ["O", 0.6582, 0.3878, 0.5526], ["Ba", 0.042, 0.8499, 0.882], ["O", 0.1315, 0.7575, 0.795], ["Ba", 0.0693, 0.0322, 0.564], ["Ba", 0.244, 0.2061, 0.6307], ["Ba", 0.5998, 0.0043, 0.6396], ["O", 0.4161, 0.6564, 0.5491], ["O", 0.8306, 0.738, 0.7704], ["O", 0.0311, 0.5585, 0.8353], ["Ba", 0.0678, 0.1209, 0.695], ["O", 0.2068, 0.8737, 0.844], ["Ba", 0.0963, 0.8464, 0.7465], ["Ba", 0.2981, 0.2825, 0.8877], ["O", 0.5132, 0.5966, 0.7699], ["Ba", 0.2496, 0.7176, 0.571], ["Ba", 0.4514, 0.7458, 0.7101], ["O", 0.1367, 0.5614, 0.6159], ["Ti", 0.362, 0.434, 0.6833], ["Ti", 0.9128, 0.9444, 0.6207], ["Ba", 0.264, 0.097, 0.9476], ["Ba", 0.9628, 0.3082, 0.5794], ["O", 0.4489, 0.4124, 0.6104], ["O", 0.2077, 0.4179, 0.9142], ["O", 0.5044, 0.6028, 0.6734], ["O", 0.7477, 0.978, 0.6998], ["O", 0.162, 0.8447, 0.9631], ["Ba", 0.3928, 0.6177, 0.6308], ["Ba", 0.7879, 0.9422, 0.7479], ["Ti", 0.7637, 0.1529, 0.6995], ["O", 0.2813, 0.2757, 0.8066], ["Ba", 0.8724, 0.6247, 0.5726], ["O", 0.4776, 0.9646, 0.5516], ["O", 0.2935, 0.4478, 0.7125], ["Ba", 0.1301, 0.6273, 0.9394], ["Ba", 0.9914, 0.2168, 0.9368], ["O", 0.4318, 0.8567, 0.6057], ["Ba", 0.2091, 0.8283, 0.6286], ["O", 0.0217, 0.0442, 0.9657], ["O", 0.1782, 0.6722, 0.73], ["O", 0.9377, 0.2715, 0.6883], ["Ba", 0.8819, 0.8111, 0.9403], ["Ba", 0.1169, 0.3716, 0.8196], ["Ba", 0.5236, 0.1561, 0.5804], ["O", 0.5278, 0.3813, 0.9118], ["Ba", 0.0829, 0.6538, 0.6884], ["O", 0.332, 0.1676, 0.5525], ["Ba", 0.4258, 0.4293, 0.5658], ["O", 0.6516, 0.4323, 0.7583], ["O", 0.6361, 0.1673, 0.6801], ["O", 0.3279, 0.3248, 0.9775], ["O", 0.8134, 0.5347, 0.6732], ["Ba", 0.662, 0.401, 0.7087], ["Ba", 0.2985, 0.3095, 0.7598], ["Ti", 0.1793, 0.7228, 0.8255], ["O", 0.3427, 0.6622, 0.965], ["O", 0.984, 0.9768, 0.6514], ["O", 0.7582, 0.2281, 0.7291], ["Ba", 0.2092, 0.0299, 0.8066], ["O", 0.9565, 0.6373, 0.9084], ["O", 0.3237, 0.6896, 0.8215], ["O", 0.7415, 0.2496, 0.6164], ["O", 0.086, 0.8793, 0.6987], ["O", 0.1052, 0.8211, 0.5502], ["O", 0.5451, 0.1587, 0.9729], ["O", 0.3897, 0.0896, 0.6379], ["Ba", 0.4731, 0.5294, 0.8204], ["O", 0.6768, 0.8164, 0.964], ["O", 0.9835, 0.851, 0.6029], ["O", 0.2945, 0.4434, 0.8558], ["Ba", 0.7061, 0.3357, 0.9372], ["O", 0.7845, 0.779, 0.5412], ["Ba", 0.5596, 0.1279, 0.763], ["Ba", 0.7918, 0.7569, 0.6789], ["Ba", 0.6339, 0.8806, 0.5738], ["Ti", 0.6665, 0.6046, 0.7561], ["O", 0.4121, 0.2977, 0.6834], ["Ba", 0.3295, 0.6979, 0.7725], ["Ba", 0.8488, 0.5642, 0.8036], ["O", 0.723, 0.8619, 0.6204], ["O", 0.1216, 0.0511, 0.9105], ["O", 0.0004, 0.5113, 0.5527], ["O", 0.4509, 0.7654, 0.9078], ["O", 0.6955, 0.5563, 0.8352], ["O", 0.3139, 0.0654, 0.7634], ["Ba", 0.0467, 0.3904, 0.7359], ["Ba", 0.4498, 0.5501, 0.9379], ["O", 0.1627, 0.3128, 0.5523], ["Ba", 0.7226, 0.5463, 0.8815], ["Ba", 0.9725, 0.3583, 0.6429], ["O", 0.332, 0.804, 0.6683]]}, "structure_after_r2scan": {"lattice_angstrom": [[9.567, 5.524, 0.0], [-9.567, 5.524, 0.0], [0.0, 0.0, 54.295]], "sites_fractional": [["Ga", 0.0036, 0.5045, 0.5194], ["Ga", 0.1624, 0.8332, 0.5185], ["Ga", 0.9984, 0.9995, 0.5069], ["Ga", 0.1591, 0.3303, 0.5195], ["Ga", 0.3526, 0.6688, 0.5181], ["Ga", 0.3336, 0.162, 0.5193], ["Ga", 0.4941, 0.4931, 0.5075], ["Ga", 0.6791, 0.8248, 0.516], ["Ga", 0.5008, 0.9984, 0.5189], ["Ga", 0.6695, 0.3458, 0.5205], ["Ga", 0.8276, 0.6809, 0.5157], ["Ga", 0.8288, 0.1624, 0.5196], ["N", 0.1778, 0.6701, 0.5071], ["N", 0.332, 0.9972, 0.5058], ["N", 0.1684, 0.1677, 0.5053], ["N", 0.326, 0.493, 0.5043], ["N", 0.5142, 0.8374, 0.5054], ["N", 0.4974, 0.3271, 0.5048], ["N", 0.6585, 0.6578, 0.5013], ["N", 0.8312, 0.0002, 0.5036], ["N", 0.6668, 0.1737, 0.5073], ["N", 0.8371, 0.5122, 0.5068], ["N", 0.9996, 0.8327, 0.5028], ["N", 0.9952, 0.3321, 0.5064], ["Ga", 0.1681, 0.667, 0.4706], ["Ga", 0.3332, 0.9991, 0.4701], ["Ga", 0.1711, 0.171, 0.4688], ["Ga", 0.3291, 0.4996, 0.4683], ["Ga", 0.5016, 0.8346, 0.4696], ["Ga", 0.5005, 0.329, 0.4686], ["Ga", 0.6676, 0.6676, 0.4665], ["Ga", 0.83, 0.001, 0.4678], ["Ga", 0.6665, 0.1677, 0.4708], ["Ga", 0.8339, 0.5008, 0.4703], ["Ga", 0.0008, 0.8306, 0.4674], ["Ga", 0.9986, 0.3331, 0.4704], ["N", 0.0, 0.5, 0.4571], ["N", 0.1667, 0.8333, 0.4571], ["N", 0.0, 0.0, 0.4571], ["N", 0.1667, 0.3333, 0.4571], ["N", 0.3333, 0.6667, 0.4571], ["N", 0.3333, 0.1667, 0.4571], ["N", 0.5, 0.5, 0.4571], ["N", 0.6667, 0.8333, 0.4571], ["N", 0.5, 0.0, 0.4571], ["N", 0.6667, 0.3333, 0.4571], ["N", 0.8333, 0.6667, 0.4571], ["N", 0.8333, 0.1667, 0.4571], ["Ga", 0.0, 0.5, 0.4211], ["Ga", 0.1667, 0.8333, 0.4211], ["Ga", 0.0, 0.0, 0.4211], ["Ga", 0.1667, 0.3333, 0.4211], ["Ga", 0.3333, 0.6667, 0.4211], ["Ga", 0.3333, 0.1667, 0.4211], ["Ga", 0.5, 0.5, 0.4211], ["Ga", 0.6667, 0.8333, 0.4211], ["Ga", 0.5, 0.0, 0.4211], ["Ga", 0.6667, 0.3333, 0.4211], ["Ga", 0.8333, 0.6667, 0.4211], ["Ga", 0.8333, 0.1667, 0.4211], ["N", 0.1667, 0.6667, 0.4093], ["N", 0.3333, 1.0, 0.4093], ["N", 0.1667, 0.1667, 0.4093], ["N", 0.3333, 0.5, 0.4093], ["N", 0.5, 0.8333, 0.4093], ["N", 0.5, 0.3333, 0.4093], ["N", 0.6667, 0.6667, 0.4093], ["N", 0.8333, 1.0, 0.4093], ["N", 0.6667, 0.1667, 0.4093], ["N", 0.8333, 0.5, 0.4093], ["N", 0.0, 0.8333, 0.4093], ["N", 1.0, 0.3333, 0.4093], ["Ga", 0.1667, 0.6667, 0.3733], ["Ga", 0.3333, 1.0, 0.3733], ["Ga", 0.1667, 0.1667, 0.3733], ["Ga", 0.3333, 0.5, 0.3733], ["Ga", 0.5, 0.8333, 0.3733], ["Ga", 0.5, 0.3333, 0.3733], ["Ga", 0.6667, 0.6667, 0.3733], ["Ga", 0.8333, 1.0, 0.3733], ["Ga", 0.6667, 0.1667, 0.3733], ["Ga", 0.8333, 0.5, 0.3733], ["Ga", 0.0, 0.8333, 0.3733], ["Ga", 1.0, 0.3333, 0.3733], ["N", 0.0, 0.5, 0.3615], ["N", 0.1667, 0.8333, 0.3615], ["N", 0.0, 0.0, 0.3615], ["N", 0.1667, 0.3333, 0.3615], ["N", 0.3333, 0.6667, 0.3615], ["N", 0.3333, 0.1667, 0.3615], ["N", 0.5, 0.5, 0.3615], ["N", 0.6667, 0.8333, 0.3615], ["N", 0.5, 0.0, 0.3615], ["N", 0.6667, 0.3333, 0.3615], ["N", 0.8333, 0.6667, 0.3615], ["N", 0.8333, 0.1667, 0.3615], ["Ga", 0.0, 0.5, 0.3254], ["Ga", 0.1667, 0.8333, 0.3254], ["Ga", 0.0, 0.0, 0.3254], ["Ga", 0.1667, 0.3333, 0.3254], ["Ga", 0.3333, 0.6667, 0.3254], ["Ga", 0.3333, 0.1667, 0.3254], ["Ga", 0.5, 0.5, 0.3254], ["Ga", 0.6667, 0.8333, 0.3254], ["Ga", 0.5, 0.0, 0.3254], ["Ga", 0.6667, 0.3333, 0.3254], ["Ga", 0.8333, 0.6667, 0.3254], ["Ga", 0.8333, 0.1667, 0.3254], ["N", 0.1667, 0.6667, 0.3136], ["N", 0.3333, 1.0, 0.3136], ["N", 0.1667, 0.1667, 0.3136], ["N", 0.3333, 0.5, 0.3136], ["N", 0.5, 0.8333, 0.3136], ["N", 0.5, 0.3333, 0.3136], ["N", 0.6667, 0.6667, 0.3136], ["N", 0.8333, 1.0, 0.3136], ["N", 0.6667, 0.1667, 0.3136], ["N", 0.8333, 0.5, 0.3136], ["N", 0.0, 0.8333, 0.3136], ["N", 1.0, 0.3333, 0.3136], ["H", 0.3333, 1.0, 0.2949], ["H", 0.1667, 0.1667, 0.2949], ["H", 0.3333, 0.5, 0.2949], ["H", 0.5, 0.8333, 0.2949], ["H", 0.6667, 0.6667, 0.2949], ["H", 0.6667, 0.1667, 0.2949], ["H", 0.8333, 0.5, 0.2949], ["H", 0.0, 0.8333, 0.2949], ["H", 1.0, 0.3333, 0.2949], ["Ga", 0.9935, 0.4891, 0.9977], ["Ga", 0.1618, 0.8316, 0.9968], ["Ga", 0.9984, 0.9998, 0.9982], ["Ga", 0.1921, 0.3338, 0.0006], ["Ga", 0.3342, 0.6697, 0.9983], ["Ga", 0.3335, 0.182, 0.0031], ["Ga", 0.5061, 0.4894, 0.9988], ["Ga", 0.6631, 0.8303, 0.9977], ["Ga", 0.5052, 0.0294, 0.001], ["Ga", 0.6584, 0.3309, 0.9982], ["Ga", 0.808, 0.641, 0.0007], ["Ga", 0.841, 0.1689, 0.0065], ["N", 0.1616, 0.6636, 0.0099], ["N", 0.3266, 0.0045, 0.011], ["N", 0.159, 0.1584, 0.014], ["N", 0.3443, 0.5087, 0.0118], ["N", 0.5008, 0.8484, 0.0094], ["N", 0.5035, 0.3314, 0.0144], ["N", 0.6593, 0.6676, 0.0126], ["N", 0.831, 0.9963, 0.0113], ["N", 0.6795, 0.1766, 0.0137], ["N", 0.8324, 0.4903, 0.0122], ["N", 0.9873, 0.8226, 0.0089], ["N", 0.0153, 0.3335, 0.0106], ["Ga", 0.1659, 0.6665, 0.0463], ["Ga", 0.3311, 0.9996, 0.0474], ["Ga", 0.165, 0.1653, 0.0488], ["Ga", 0.336, 0.5024, 0.0474], ["Ga", 0.5003, 0.8352, 0.0463], ["Ga", 0.5014, 0.3343, 0.0491], ["Ga", 0.6653, 0.6667, 0.0478], ["Ga", 0.8328, 0.9969, 0.0478], ["Ga", 0.6669, 0.1683, 0.049], ["Ga", 0.8333, 0.4985, 0.0476], ["Ga", 0.9981, 0.8313, 0.0461], ["Ga", 0.0046, 0.3363, 0.0478], ["N", 0.0, 0.5, 0.0596], ["N", 0.1667, 0.8333, 0.0596], ["N", 0.0, 0.0, 0.0596], ["N", 0.1667, 0.3333, 0.0596], ["N", 0.3333, 0.6667, 0.0596], ["N", 0.3333, 0.1667, 0.0596], ["N", 0.5, 0.5, 0.0596], ["N", 0.6667, 0.8333, 0.0596], ["N", 0.5, 0.0, 0.0596], ["N", 0.6667, 0.3333, 0.0596], ["N", 0.8333, 0.6667, 0.0596], ["N", 0.8333, 0.1667, 0.0596], ["Ga", 0.0, 0.5, 0.0957], ["Ga", 0.1667, 0.8333, 0.0957], ["Ga", 0.0, 0.0, 0.0957], ["Ga", 0.1667, 0.3333, 0.0957], ["Ga", 0.3333, 0.6667, 0.0957], ["Ga", 0.3333, 0.1667, 0.0957], ["Ga", 0.5, 0.5, 0.0957], ["Ga", 0.6667, 0.8333, 0.0957], ["Ga", 0.5, 0.0, 0.0957], ["Ga", 0.6667, 0.3333, 0.0957], ["Ga", 0.8333, 0.6667, 0.0957], ["Ga", 0.8333, 0.1667, 0.0957], ["N", 0.1667, 0.6667, 0.1075], ["N", 0.3333, 1.0, 0.1075], ["N", 0.1667, 0.1667, 0.1075], ["N", 0.3333, 0.5, 0.1075], ["N", 0.5, 0.8333, 0.1075], ["N", 0.5, 0.3333, 0.1075], ["N", 0.6667, 0.6667, 0.1075], ["N", 0.8333, 1.0, 0.1075], ["N", 0.6667, 0.1667, 0.1075], ["N", 0.8333, 0.5, 0.1075], ["N", 0.0, 0.8333, 0.1075], ["N", 1.0, 0.3333, 0.1075], ["Ga", 0.1667, 0.6667, 0.1435], ["Ga", 0.3333, 1.0, 0.1435], ["Ga", 0.1667, 0.1667, 0.1435], ["Ga", 0.3333, 0.5, 0.1435], ["Ga", 0.5, 0.8333, 0.1435], ["Ga", 0.5, 0.3333, 0.1435], ["Ga", 0.6667, 0.6667, 0.1435], ["Ga", 0.8333, 1.0, 0.1435], ["Ga", 0.6667, 0.1667, 0.1435], ["Ga", 0.8333, 0.5, 0.1435], ["Ga", 0.0, 0.8333, 0.1435], ["Ga", 1.0, 0.3333, 0.1435], ["N", 0.0, 0.5, 0.1553], ["N", 0.1667, 0.8333, 0.1553], ["N", 0.0, 0.0, 0.1553], ["N", 0.1667, 0.3333, 0.1553], ["N", 0.3333, 0.6667, 0.1553], ["N", 0.3333, 0.1667, 0.1553], ["N", 0.5, 0.5, 0.1553], ["N", 0.6667, 0.8333, 0.1553], ["N", 0.5, 0.0, 0.1553], ["N", 0.6667, 0.3333, 0.1553], ["N", 0.8333, 0.6667, 0.1553], ["N", 0.8333, 0.1667, 0.1553], ["Ga", 0.0, 0.5, 0.1913], ["Ga", 0.1667, 0.8333, 0.1913], ["Ga", 0.0, 0.0, 0.1913], ["Ga", 0.1667, 0.3333, 0.1913], ["Ga", 0.3333, 0.6667, 0.1913], ["Ga", 0.3333, 0.1667, 0.1913], ["Ga", 0.5, 0.5, 0.1913], ["Ga", 0.6667, 0.8333, 0.1913], ["Ga", 0.5, 0.0, 0.1913], ["Ga", 0.6667, 0.3333, 0.1913], ["Ga", 0.8333, 0.6667, 0.1913], ["Ga", 0.8333, 0.1667, 0.1913], ["N", 0.1667, 0.6667, 0.2031], ["N", 0.3333, 1.0, 0.2031], ["N", 0.1667, 0.1667, 0.2031], ["N", 0.3333, 0.5, 0.2031], ["N", 0.5, 0.8333, 0.2031], ["N", 0.5, 0.3333, 0.2031], ["N", 0.6667, 0.6667, 0.2031], ["N", 0.8333, 1.0, 0.2031], ["N", 0.6667, 0.1667, 0.2031], ["N", 0.8333, 0.5, 0.2031], ["N", 0.0, 0.8333, 0.2031], ["N", 1.0, 0.3333, 0.2031], ["H", 0.3333, 1.0, 0.2219], ["H", 0.1667, 0.1667, 0.2219], ["H", 0.3333, 0.5, 0.2219], ["H", 0.5, 0.8333, 0.2219], ["H", 0.6667, 0.6667, 0.2219], ["H", 0.6667, 0.1667, 0.2219], ["H", 0.8333, 0.5, 0.2219], ["H", 0.0, 0.8333, 0.2219], ["H", 1.0, 0.3333, 0.2219], ["Ba", 0.247, 0.6154, 0.8801], ["Ba", 0.5247, 0.9185, 0.9472], ["O", 0.6947, 0.6932, 0.7237], ["Ba", 0.6639, 0.9307, 0.887], ["O", 0.2197, 0.425, 0.6592], ["O", 0.9421, 0.4335, 0.9655], ["O", 0.6682, 0.5057, 0.9759], ["Ba", 0.6058, 0.3966, 0.6393], ["O", 0.9996, 0.1178, 0.6054], ["O", 0.1482, 0.476, 0.7773], ["Ba", 0.361, 0.0864, 0.6826], ["O", 0.5411, 0.9496, 0.7497], ["O", 0.025, 0.1796, 0.7397], ["O", 0.7332, 0.1157, 0.9206], ["O", 0.7797, 0.7985, 0.8962], ["O", 0.8206, 0.1141, 0.5519], ["O", 0.6574, 0.3919, 0.5524], ["Ba", 0.0398, 0.8626, 0.8821], ["O", 0.1508, 0.8201, 0.7994], ["Ba", 0.0613, 0.0343, 0.564], ["Ba", 0.2361, 0.2449, 0.6314], ["Ba", 0.6164, 0.0501, 0.6386], ["O", 0.4192, 0.6642, 0.5492], ["O", 0.8269, 0.7743, 0.772], ["O", 0.0436, 0.6157, 0.8398], ["Ba", 0.0645, 0.1627, 0.6963], ["O", 0.2414, 0.9206, 0.8494], ["Ba", 0.1121, 0.9068, 0.7517], ["Ba", 0.3001, 0.2982, 0.8862], ["O", 0.5103, 0.6224, 0.7697], ["Ba", 0.2508, 0.7282, 0.5714], ["Ba", 0.4261, 0.7851, 0.7105], ["O", 0.1306, 0.6042, 0.6134], ["Ti", 0.3528, 0.4757, 0.683], ["Ti", 0.9185, 0.9492, 0.6217], ["Ba", 0.2617, 0.0987, 0.9462], ["Ba", 0.9643, 0.3164, 0.5818], ["O", 0.4405, 0.4574, 0.6105], ["O", 0.2047, 0.4256, 0.9139], ["O", 0.4886, 0.6512, 0.6744], ["O", 0.7421, 0.0149, 0.6976], ["O", 0.1741, 0.8508, 0.9633], ["Ba", 0.3865, 0.6528, 0.6304], ["Ba", 0.7818, 0.9719, 0.7462], ["Ti", 0.7591, 0.1908, 0.698], ["O", 0.2746, 0.3139, 0.8078], ["Ba", 0.8748, 0.618, 0.5739], ["O", 0.4849, 0.9728, 0.5517], ["O", 0.282, 0.4779, 0.7127], ["Ba", 0.1263, 0.6266, 0.9393], ["Ba", 0.9917, 0.2078, 0.9335], ["O", 0.4482, 0.891, 0.6054], ["Ba", 0.2074, 0.8679, 0.6277], ["O", 0.021, 0.0421, 0.9655], ["O", 0.1796, 0.7195, 0.7319], ["O", 0.9324, 0.3093, 0.6876], ["Ba", 0.8714, 0.8052, 0.9403], ["Ba", 0.1244, 0.4171, 0.8205], ["Ba", 0.5168, 0.1612, 0.581], ["O", 0.525, 0.3863, 0.9117], ["Ba", 0.0693, 0.7324, 0.6925], ["O", 0.3291, 0.1704, 0.5527], ["Ba", 0.424, 0.4393, 0.5657], ["O", 0.6677, 0.4732, 0.7583], ["O", 0.6364, 0.2101, 0.6779], ["O", 0.3254, 0.3193, 0.9771], ["O", 0.8122, 0.5748, 0.6709], ["Ba", 0.6628, 0.4434, 0.7075], ["Ba", 0.2862, 0.3458, 0.7607], ["Ti", 0.1966, 0.7721, 0.829], ["O", 0.337, 0.6595, 0.9652], ["O", 0.0188, 0.9784, 0.6496], ["O", 0.7511, 0.2681, 0.7271], ["Ba", 0.2873, 0.1045, 0.8121], ["O", 0.9511, 0.6511, 0.9101], ["O", 0.3284, 0.7211, 0.8235], ["O", 0.754, 0.2955, 0.6161], ["O", 0.1182, 0.9631, 0.7056], ["O", 0.1059, 0.8248, 0.5503], ["O", 0.5448, 0.1633, 0.9734], ["O", 0.396, 0.1354, 0.6331], ["Ba", 0.4836, 0.5658, 0.8205], ["O", 0.6703, 0.8166, 0.9643], ["O", 0.9618, 0.8445, 0.6013], ["O", 0.3134, 0.4769, 0.8568], ["Ba", 0.7049, 0.3392, 0.9368], ["O", 0.7844, 0.7816, 0.5416], ["Ba", 0.5754, 0.1793, 0.7625], ["Ba", 0.7611, 0.7924, 0.6766], ["Ba", 0.6349, 0.8885, 0.5745], ["Ti", 0.6701, 0.6393, 0.7563], ["O", 0.4153, 0.3488, 0.6805], ["Ba", 0.3337, 0.7364, 0.774], ["Ba", 0.8673, 0.6129, 0.8036], ["O", 0.7324, 0.8819, 0.6283], ["O", 0.1143, 0.0698, 0.9097], ["O", 0.0042, 0.5118, 0.5526], ["O", 0.4475, 0.7726, 0.9089], ["O", 0.6952, 0.5652, 0.8351], ["O", 0.332, 0.1247, 0.7669], ["Ba", 0.0379, 0.4323, 0.7358], ["Ba", 0.4487, 0.5558, 0.937], ["O", 0.1627, 0.3194, 0.5527], ["Ba", 0.7216, 0.5547, 0.8813], ["Ba", 0.9604, 0.4444, 0.6469], ["O", 0.3045, 0.8427, 0.6692]]}, "definitions": "The barrier for holes is the channel's valence edge less the insulator's, and that for electrons is the insulator's conduction edge less the channel's. By our own rule, the glass's valence edge passes over one filled level for every 20 anions, which in oxides usually puts it 0.2 to 0.7 eV under the highest, and with nitrogen can put it further. Its conduction edge passes over up to as many empty levels that are spread over fewer than ten atoms.", "run_times": ["r²SCAN and HSE06 on the channel's crystal (4 atoms): 11 s on 16 vCPUs (Intel Xeon).", "melt, quench and vibrations of the glass with PET-MAD, 6 runs (90 atoms): 730 to 1,107 s each on 4 vCPUs (AMD EPYC, Intel Xeon).", "r²SCAN relaxation of the glass in the DFT code, 6 runs (90 atoms): 217 to 2,051 s each on 16 vCPUs (Intel Xeon).", "levels of the glass in the DFT code, once with HSE06 and twice with dielectric-dependent PBE0, 6 runs (90 atoms): 488 to 1,690 s each on 16 vCPUs (Intel Xeon).", "melt and quench of the insulator on the channel with PET-MAD, 10 runs (274 atoms): 467 to 1,248 s each on 16 vCPUs (AMD EPYC, Intel Xeon).", "r²SCAN relaxation of the stack in the DFT code, 10 runs (364 atoms): 700 to 2,162 s each on 16 vCPUs (Intel Xeon)."]}